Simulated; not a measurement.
{"formula": "YSc4Ga5", "space_group": "P4/mmm", "property": "plasma frequency and Fermi velocity", "method": {"name": "r²SCAN", "program": "The DFT code and BoltzTraP2 26.3.1", "known_error": "In our tests on 28 metals, its plasma frequencies missed the measured ones by 13% in the median and were mostly too high, most of all in the magnets Fe and FeSn, at 1.7 and 2.6 times the measured."}, "notes": ["BoltzTraP2 interpolated the bands from 4704 irreducible k-points. The sums over the Fermi surface are at 300 K, without spin–orbit coupling. The plasma frequency is Drude's, unscreened. All electrons are taken to have one mean free path λ, which isn't calculated. Correlations that make electrons heavier are left out."], "structure": {"cell": {"a": 3.393, "c": 16.859}, "sites": [["Y", "1a", 0, 0, 0], ["Sc", "2g", 0, 0, 0.2095], ["Sc", "2g", 0, 0, 0.4034], ["Ga", "1d", 0.5, 0.5, 0.5], ["Ga", "2h", 0.5, 0.5, 0.1139], ["Ga", "2h", 0.5, 0.5, 0.3068]], "relaxed_in": "r²SCAN", "starting_structure": "a calculated one from the Alexandria database"}, "values": {"plasma_frequency_eV": 3.52, "rms_fermi_velocity_1e5_m_per_s": 4.79, "resistivity_times_mean_free_path_1e-16_ohm_m2": 22.0, "lowest_plasma_frequency_eV": 2.82, "highest_plasma_frequency_eV": 3.83, "resistivity_times_mean_free_path_along_best_axis_1e-16_ohm_m2": 18.4, "resistivity_times_mean_free_path_along_worst_axis_1e-16_ohm_m2": 35.7}, "ground_state": {"method": "r²SCAN", "program": "dft", "energy_above_hull_meV_per_atom": 74, "magnetic_order": "none"}, "notes_on_the_results": {"notes": ["The plasma frequency is 3.83 eV in the ab plane and 2.82 along c, with a root mean square of 3.52. On their own k-mesh, these sums have 0.40 states per eV and atom at the Fermi level.", "The resistivity times λ is 18.4 × 10⁻¹⁶ Ω m² in the ab plane and 35.7 along c, with a harmonic mean of 22.0."]}, "run_times": {"this_property": ["r²SCAN single point with band energies (10 atoms, 256 k-points, bands at 56 k-points): 17 s on 4 vCPUs (AMD EPYC).", "r²SCAN single point with band energies, 12 runs (10 atoms, 256 k-points): from 9 s (bands at 128 k-points) to 36 s (bands at 1,568 k-points) on 16 vCPUs (AMD EPYC), summing to 4.0 min.", "BoltzTraP2, band interpolation and Boltzmann transport, 5 runs (10 atoms, 11 bands): from 8 s (56 irreducible k-points) to 39 s (1,810 irreducible k-points) on 4 vCPUs (AMD EPYC), summing to 81 s.", "BoltzTraP2, band interpolation and Boltzmann transport (10 atoms, 11 bands, 4,704 irreducible k-points): 2.5 min on 32 vCPUs (AMD EPYC).", "Together these used 2.5 vCPU-hours."]}}